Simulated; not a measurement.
{"formula": "NbFeB", "space_group": "Pnma", "property": "magnetocrystalline anisotropy and orbital moments", "method": {"name": "r²SCAN with spin–orbit coupling, in the projected form, by second variation, summed by tetrahedra, without the spins' canting", "program": "dft", "known_error": "On 20 ferromagnetic metals in our tests, given their measured structures and orders, it had the measured easy direction for 16 and the anisotropy constant within a factor of two for 10, but another order can reverse its sign. r²SCAN has no unique form for spins that can tilt. On 60 random magnets with small cells, in the DFT code but with smearing, older PAW data and coarser k-meshes, the spin–orbit part in its multicollinear form, which we trust less, differed from the projected form's by a median of 21%, and had the other sign for 6."}, "notes": ["The anisotropy field is 2K/M, the magnetic hardness is √(K/μ₀M²), and the bound on the energy product is for a coercivity as large as that field.", "The anisotropy is for 0 K, and includes the dipolar energy. We haven't tested the orbital moments against measurements.", "The remaining notes are on the crystal's structure and ground state.", "r²SCAN puts the magnetic metals Cr, Fe and Co too low in energy beside many of their compounds, so one that has been made can seem unstable, most of all where that element is among its competing phases.", "r²SCAN can give a metal moments that are too large, or that the real one lacks, and can choose the wrong order."], "structure": {"cell": {"a": 5.954, "b": 3.215, "c": 7.062}, "sites": [["Nb", "4c", 0.0353, 0.25, 0.174], ["Fe", "4c", 0.137, 0.25, 0.5566], ["B", "4c", 0.2623, 0.25, 0.8696]], "relaxed_in": "r²SCAN", "starting_structure": "a calculated one from the Open Quantum Materials Database"}, "values": {"anisotropy_constant_MJ_per_m3": 0.76, "anisotropy_energy_meV_per_magnetic_atom": 0.16, "easy_axis": "b", "hard_axis": "a", "direction_is_clear_of_the_k_point_error": true, "anisotropy_field_T": 2.9, "magnetic_hardness_parameter": 1.47, "bound_on_the_energy_product_kJ_per_m3": 88, "spin_magnetisation_T": 0.67, "orbital_moments_μB": {"spins along b": {"Nb": -0.014, "Fe": 0.055}, "spins along c": {"Nb": -0.008, "Fe": 0.049}}}, "ground_state": {"method": "r²SCAN", "program": "dft", "energy_above_hull_meV_per_atom": 55, "magnetic_order": "ferromagnetic"}, "notes_on_the_results": {"notes": ["Spin–orbit coupling is added to the collinear state by second variation. In r²SCAN the spin moments within atomic spheres are Nb −0.06, Fe 2.05, B −0.05 μB.", "The easiest direction is b. Spins along c cost 0.160 meV per magnetic atom more, and along a, the hardest, 0.201. The barrier between the first two is K = 0.76 MJ/m³, to within about 0.02 from the k-points and how they are summed.", "In meV per magnetic atom, the energy along c less that along b is made of +0.140 from spin–orbit coupling in second variation with smearing, −0.002 from removing the smearing and +0.023 from the dipolar fields between the atoms (without a sample's shape). Half the change in each element's spin–orbit energy is Nb +0.013, Fe +0.121, B +0.000. That splits what two elements cause together equally between them, and would add up to the first part if second order were exact.", "Orbital moments are means over a site's atoms, projected on orthogonalised (Löwdin) atomic orbitals, in second variation, and positive where parallel to the atom's spin.", "The dipolar part is summed over the spin density of the run without spin–orbit coupling. It leaves out each atom's field on itself, taking an atom to be all the points that lie nearest to it. With touching spheres as the atoms, it would be +0.022 meV per magnetic atom, in place of +0.023.", "In its projected form, r²SCAN sees the spin density only along the direction that is being tested, so a tilt of the spins away from that direction has no exchange field. Symmetry lets the spins cant when they lie along some of these directions. The projected form leaves out the energy of that canting, which can exceed the whole anisotropy, and reverse its sign.", "The finest k-mesh has 3,072 points. The directions' energies are summed on it by tetrahedra, which have no smearing but converge more slowly with the k-mesh. The density, the spin and orbital moments and the elements' shares have a Gaussian smearing of 0.1 eV. The PAW data and the cutoff, of 561 eV, are the defaults of the DFT code."]}, "run_times": {"this_property": ["r²SCAN single point (12 atoms, 384 k-points, spin-polarised): 20 s on 8 vCPUs (Intel Xeon).", "NumPy and SciPy, dipolar sum over the spin density: 5 s on 8 vCPUs (Intel Xeon).", "r²SCAN single point with force-theorem magnetic anisotropy, continued from the converged state (12 atoms, 384 k-points, 3,072-point k-mesh for the non-self-consistent bands, spin-polarised): 3.4 min on 8 vCPUs (Intel Xeon).", "Together these used 31 vCPU-minutes."]}}